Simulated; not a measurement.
{"material": "amorphous Si₁O₁.₇₁N₀.₁₉ on monolayer WS₂", "family": "amorphous insulators on monolayer channels", "design": {"channel": "WS2", "host": "Si", "guest": null, "share": 0.2, "nitrogen": 0.1}, "what": "one periodic stack of amorphous Si₁O₁.₇₁N₀.₁₉ and monolayer WS₂, with two interfaces", "formula": "W12H8N8O80S24Si44", "method": "A stack is periodic, with one perfect trigonal prismatic sheet of 12 formula units between the two faces of a film of the insulator. The film was melted and quenched alone by the learned potential PET-MAD, with every mass set to 25 u, and four hydrogens on each face, which extra anions balance (two H₂O in an oxide). Restraints kept it within 21 Å, the anions apart, and each hydrogen on an anion near its face. That potential, with D3's dispersion, laid the sheet on the film and set the stack's height. Then r²SCAN+rVV10 relaxed its atoms for up to about eight steps at Γ, and r²SCAN at one other k-point lined up the sheet and the film's middle by the potentials at their atoms. The insulator's edges are medians over 6 cells of the glass alone, which PET-MAD quenched and r²SCAN relaxed. They are from PBE0 with 1/ε∞ of exact exchange, in one snapshot of PET-MAD's zero-point and 300 K vibrations. The sheet is cut from the 2H crystal, as r²SCAN+rVV10 relaxes that. Its edges are the free sheet's in HSE06, each moved as spin–orbit coupling moves r²SCAN's. The code is our DFT code, but for the crystal, the spin–orbit shifts and the glass's ε∞, which are VASP's.", "check_against_measurements": {"summary": "This method failed its check, against 20 barriers for holes by photoemission on MoS₂ and WS₂ of one or more layers. A change of insulator was 1.31 eV off (root mean square), where 0.5 was allowed and predicting no change gives 1.28. The values were 1.0 eV off, and the worst, one each of TiO₂ and ZnO, 2.5 eV. Three changes of channel on silica were 0.95 eV off, against 0.57. Six conduction edges by internal photoemission were from 0.4 eV too low to 1.4 eV too high. These figures are from before hydrogen was tethered to the anions in the melt. The channel's gap, which the barrier for electrons subtracts, is unchecked, as are the density, the permittivity and the bonds.", "properties": {}}, "caveats": ["The barriers rest on the dipoles of the film's faces, which the potential and the assumed amount of hydrogen set, and the standard errors leave that out. The potential feels no long-range field, and nothing keeps a film unpolarised. So a stack's barriers are for the film's middle, between faces whose own can differ by 2 eV. An insulator that is grown on a sheet may meet it quite differently, and its screening of the sheet's gap isn't included.", "A stack has a gap if r²SCAN gives it over 0.3 eV at its one k-point. The others are averaged in, and the mean is unsound if they are the majority.", "By our own rule, a cell is partly crystallised if its cations' strongest Bragg peak is over half a perfect crystal's. Glassy ones have 0.15 to 0.4 of it, and some lie between.", "The hybrid's gaps of these glasses can miss those of real films by about 2 eV either way. Silica's is 9.9 eV against a measured 8.9 (Afanas'ev and Stesmans, 2000).", "The quick quench leaves defects in some films, such as molecules of water, or silicon with under four anions."], "against_photoemission": "This very pair wasn't compared. In the check's SiO₂ on monolayer WS₂, the barrier for holes is 0.97 eV above one group's measured value. In the check's SiO₂ on multilayer WS₂, the insulator's conduction edge over the channel's valence edge is 0.59 eV above one group's measured value, and the barrier for holes is 0.85 eV above one group's measured value. Nitrogen moves the valence edge, and this design may miss by another amount.", "this_stack": {"electron_barrier_ev": 3.215, "hole_barrier_ev": 3.241, "r2scan_gap_at_one_k_point_ev": 1.828}, "mean_of_all_stacks": {"electron_barrier_ev": 2.929, "hole_barrier_ev": 3.527, "percent_with_a_gap": 87.5}, "partly_crystallised": false, "strongest_bragg_peak_of_the_cations": 0.197, "closest_pair_across_without_hydrogen": {"atoms": "S–O", "angstrom": 2.99}, "hydrogens_on_no_anion": 0, "oxygens_with_two_or_more_hydrogens": 1, "silicons_with_under_four_anions": 2, "quench_ps": 14.1, "structure_from_learned_potential": {"lattice_angstrom": [[10.97, 0.0, 0.0], [-5.485, 9.5, 0.0], [0.0, 0.0, 27.232]], "sites_fractional": [["W", 0.1544, 0.6583, 0.0554], ["S", 0.8216, 0.3257, 0.9977], ["S", 0.8223, 0.3269, 0.1121], ["W", 0.3221, 0.9931, 0.0558], ["S", 0.9884, 0.6591, 0.9983], ["S", 0.9884, 0.659, 0.1129], ["W", 0.155, 0.159, 0.0553], ["S", 0.8225, 0.8254, 0.9977], ["S", 0.8214, 0.8261, 0.1125], ["W", 0.3216, 0.492, 0.0549], ["S", 0.9889, 0.1593, 0.9976], ["S", 0.9873, 0.1588, 0.1122], ["W", 0.4888, 0.8251, 0.055], ["S", 0.1547, 0.4925, 0.9978], ["S", 0.155, 0.492, 0.1125], ["W", 0.4884, 0.3259, 0.0556], ["S", 0.1549, 0.9918, 0.9986], ["S", 0.1551, 0.9928, 0.113], ["W", 0.6552, 0.6587, 0.055], ["S", 0.322, 0.3251, 0.9978], ["S", 0.3215, 0.3264, 0.1125], ["W", 0.8218, 0.992, 0.0548], ["S", 0.4883, 0.6584, 0.9976], ["S", 0.4882, 0.6586, 0.1123], ["W", 0.6557, 0.1594, 0.0554], ["S", 0.3214, 0.8255, 0.9985], ["S", 0.3222, 0.8258, 0.1125], ["W", 0.8215, 0.4926, 0.0551], ["S", 0.4895, 0.16, 0.9988], ["S", 0.4895, 0.1595, 0.1131], ["W", 0.9882, 0.8254, 0.0556], ["S", 0.6542, 0.4914, 0.9979], ["S", 0.6551, 0.4928, 0.1127], ["W", 0.9883, 0.3258, 0.055], ["S", 0.6552, 0.993, 0.9976], ["S", 0.6551, 0.9915, 0.1118], ["O", 0.2814, 0.2904, 0.8611], ["O", 0.1457, 0.3804, 0.7103], ["O", 0.382, 0.1659, 0.6843], ["O", 0.4093, 0.4328, 0.4842], ["O", 0.6046, 0.6429, 0.5308], ["Si", 0.1348, 0.7747, 0.5069], ["O", 0.9519, 0.383, 0.7783], ["O", 0.2, 0.8841, 0.3191], ["O", 0.9295, 0.9106, 0.7602], ["O", 0.6889, 0.5929, 0.3749], ["Si", 0.6364, 0.6277, 0.3244], ["Si", 0.4125, 0.0206, 0.7919], ["Si", 0.8597, 0.1385, 0.2471], ["Si", 0.2329, 0.3487, 0.7515], ["Si", 0.9257, 0.3188, 0.8339], ["O", 0.0878, 0.0989, 0.6867], ["O", 0.9791, 0.6116, 0.8115], ["Si", 0.8293, 0.9802, 0.4829], ["N", 0.126, 0.6168, 0.3575], ["O", 0.2247, 0.3125, 0.3091], ["O", 0.3044, 0.2561, 0.2375], ["O", 0.2907, 0.8878, 0.8221], ["Si", 0.8783, 0.4524, 0.4824], ["O", 0.2499, 0.8271, 0.5502], ["N", 0.6782, 0.8645, 0.8051], ["O", 0.3878, 0.0443, 0.3912], ["Si", 0.9104, 0.2328, 0.4283], ["Si", 0.7535, 0.8267, 0.7589], ["Si", 0.5929, 0.1675, 0.521], ["O", 0.63, 0.9564, 0.3311], ["Si", 0.1875, 0.0197, 0.3258], ["Si", 0.7201, 0.5224, 0.7431], ["Si", 0.1434, 0.1982, 0.2619], ["O", 0.3806, 0.3798, 0.7298], ["O", 0.1561, 0.9182, 0.7135], ["O", 0.0204, 0.201, 0.3975], ["O", 0.7783, 0.502, 0.452], ["O", 0.8411, 0.1964, 0.3002], ["N", 0.9635, 0.4077, 0.4353], ["Si", 0.2467, 0.1626, 0.8225], ["Si", 0.8245, 0.5118, 0.8403], ["O", 0.304, 0.2511, 0.5515], ["Si", 0.495, 0.8103, 0.3484], ["Si", 0.9912, 0.5414, 0.7591], ["N", 0.5054, 0.0206, 0.474], ["O", 0.0999, 0.7669, 0.8916], ["O", 0.8713, 0.0456, 0.6338], ["N", 0.5295, 0.0709, 0.5709], ["O", 0.5352, 0.6896, 0.3362], ["Si", 0.4868, 0.1832, 0.3612], ["Si", 0.2997, 0.3542, 0.5931], ["O", 0.3216, 0.5401, 0.8909], ["O", 0.3702, 0.7868, 0.3113], ["Si", 0.9732, 0.8873, 0.5565], ["O", 0.4909, 0.9728, 0.222], ["O", 0.0679, 0.3517, 0.8629], ["O", 0.4172, 0.3805, 0.6344], ["Si", 0.6881, 0.0127, 0.8133], ["O", 0.8829, 0.149, 0.4796], ["O", 0.3633, 0.182, 0.3213], ["Si", 0.3283, 0.6279, 0.6148], ["N", 0.3415, 0.5187, 0.5708], ["O", 0.4103, 0.984, 0.7347], ["O", 0.3347, 0.0149, 0.9082], ["O", 0.1655, 0.1934, 0.778], ["Si", 0.7808, 0.886, 0.6571], ["Si", 0.7257, 0.7557, 0.5652], ["O", 0.3214, 0.9293, 0.6399], ["O", 0.6137, 0.4156, 0.7022], ["Si", 0.8845, 0.9143, 0.2941], ["Si", 0.9942, 0.0413, 0.3934], ["O", 0.5605, 0.3262, 0.3924], ["O", 0.2655, 0.4599, 0.7964], ["O", 0.5661, 0.0525, 0.8129], ["O", 0.5414, 0.2843, 0.5103], ["Si", 0.3934, 0.2785, 0.5018], ["Si", 0.0413, 0.1101, 0.6309], ["N", 0.0731, 0.0245, 0.2825], ["O", 0.5265, 0.4691, 0.2974], ["O", 0.8576, 0.7295, 0.5776], ["O", 0.0292, 0.2249, 0.2347], ["O", 0.7055, 0.6604, 0.7511], ["O", 0.0729, 0.0096, 0.5944], ["O", 0.1486, 0.0134, 0.85], ["O", 0.7689, 0.1559, 0.2051], ["O", 0.1383, 0.2708, 0.6133], ["O", 0.8781, 0.9555, 0.3507], ["O", 0.1576, 0.5566, 0.6313], ["O", 0.767, 0.1649, 0.3945], ["O", 0.9292, 0.9582, 0.4433], ["Si", 0.2015, 0.7342, 0.3134], ["Si", 0.3751, 0.3301, 0.2909], ["Si", 0.3537, 0.0117, 0.4508], ["O", 0.9001, 0.8406, 0.6703], ["O", 0.6706, 0.8994, 0.4628], ["O", 0.2255, 0.8478, 0.4558], ["O", 0.7074, 0.8797, 0.7087], ["Si", 0.3904, 0.9186, 0.5873], ["Si", 0.9862, 0.5032, 0.3831], ["O", 0.056, 0.8647, 0.5129], ["Si", 0.449, 0.3333, 0.6868], ["Si", 0.2352, 0.4104, 0.8534], ["O", 0.1368, 0.608, 0.7286], ["O", 0.1374, 0.0406, 0.379], ["Si", 0.2144, 0.917, 0.8686], ["Si", 0.4389, 0.5759, 0.5169], ["O", 0.1397, 0.687, 0.2577], ["Si", 0.317, 0.9988, 0.6908], ["N", 0.8388, 0.9146, 0.5365], ["O", 0.4212, 0.7877, 0.5969], ["O", 0.8742, 0.5491, 0.7249], ["O", 0.3147, 0.1336, 0.4677], ["O", 0.7783, 0.7404, 0.293], ["Si", 0.7132, 0.4708, 0.3975], ["Si", 0.5088, 0.861, 0.4616], ["Si", 0.7125, 0.1233, 0.339], ["O", 0.7027, 0.4543, 0.7986], ["O", 0.8411, 0.383, 0.8635], ["O", 0.4239, 0.7046, 0.4905], ["O", 0.8194, 0.9746, 0.2542], ["Si", 0.1952, 0.5378, 0.6886], ["O", 0.0139, 0.6031, 0.5033], ["O", 0.4567, 0.8166, 0.4046], ["O", 0.6002, 0.1754, 0.3268], ["O", 0.8296, 0.149, 0.8306], ["O", 0.3639, 0.6132, 0.6739], ["O", 0.6688, 0.7792, 0.6173], ["O", 0.7714, 0.3036, 0.5109], ["O", 0.3832, 0.1522, 0.8021], ["Si", 0.0217, 0.9404, 0.7102], ["O", 0.8313, 0.4635, 0.3623], ["O", 0.7959, 0.5979, 0.8821], ["H", 0.1042, 0.59, 0.2493], ["H", 0.6664, 0.0915, 0.2079], ["H", 0.4287, 0.9169, 0.1958], ["H", 0.4595, 0.9116, 0.2505], ["H", 0.072, 0.6966, 0.8656], ["H", 0.8745, 0.6597, 0.9027], ["H", 0.4203, 0.5981, 0.8839], ["H", 0.3735, 0.968, 0.927]]}, "structure_after_r2scan": {"lattice_angstrom": [[10.97, 0.0, 0.0], [-5.485, 9.5, 0.0], [0.0, 0.0, 27.232]], "sites_fractional": [["W", 0.1349, 0.6625, 0.0586], ["S", 0.8022, 0.3301, 0.0005], ["S", 0.8031, 0.3314, 0.1156], ["W", 0.3026, 0.9971, 0.0586], ["S", 0.9688, 0.663, 0.001], ["S", 0.9685, 0.6629, 0.1162], ["W", 0.1357, 0.1632, 0.0583], ["S", 0.8028, 0.8294, 0.0006], ["S", 0.8024, 0.8302, 0.116], ["W", 0.302, 0.4964, 0.0582], ["S", 0.9693, 0.1634, 0.0004], ["S", 0.9685, 0.1627, 0.1155], ["W", 0.4692, 0.8294, 0.0583], ["S", 0.1354, 0.4967, 0.0006], ["S", 0.1354, 0.496, 0.1161], ["W", 0.469, 0.3305, 0.0587], ["S", 0.1358, 0.9964, 0.001], ["S", 0.1358, 0.997, 0.1163], ["W", 0.6358, 0.6632, 0.0584], ["S", 0.3026, 0.3298, 0.0006], ["S", 0.3017, 0.3302, 0.1159], ["W", 0.8024, 0.9962, 0.058], ["S", 0.4694, 0.663, 0.0007], ["S", 0.4688, 0.6628, 0.116], ["W", 0.6364, 0.1637, 0.0586], ["S", 0.3019, 0.8291, 0.0014], ["S", 0.3027, 0.8298, 0.1161], ["W", 0.8021, 0.4968, 0.0583], ["S", 0.4702, 0.1647, 0.0015], ["S", 0.4697, 0.1638, 0.1164], ["W", 0.9692, 0.83, 0.0586], ["S", 0.6352, 0.4963, 0.0008], ["S", 0.6359, 0.497, 0.1162], ["W", 0.9689, 0.3301, 0.0582], ["S", 0.6354, 0.9967, 0.0005], ["S", 0.6355, 0.9953, 0.1154], ["O", 0.284, 0.2857, 0.86], ["O", 0.1569, 0.38, 0.7088], ["O", 0.3876, 0.1633, 0.6843], ["O", 0.4126, 0.4296, 0.483], ["O", 0.6098, 0.6385, 0.5294], ["Si", 0.1416, 0.7741, 0.5059], ["O", 0.9583, 0.3795, 0.7761], ["O", 0.2092, 0.8869, 0.3178], ["O", 0.9337, 0.9076, 0.7586], ["O", 0.7001, 0.5943, 0.3731], ["Si", 0.6444, 0.6291, 0.3231], ["Si", 0.4144, 0.0149, 0.7919], ["Si", 0.8663, 0.1417, 0.2477], ["Si", 0.2413, 0.3482, 0.7512], ["Si", 0.9291, 0.3136, 0.8315], ["O", 0.0915, 0.0961, 0.685], ["O", 0.9827, 0.6057, 0.8101], ["Si", 0.8336, 0.977, 0.4817], ["N", 0.1291, 0.6223, 0.3581], ["O", 0.2321, 0.3142, 0.3085], ["O", 0.3107, 0.2583, 0.2366], ["O", 0.2935, 0.8834, 0.8227], ["Si", 0.8843, 0.4513, 0.4818], ["O", 0.2563, 0.8269, 0.5491], ["N", 0.6813, 0.8593, 0.8039], ["O", 0.3916, 0.0455, 0.3904], ["Si", 0.9152, 0.2306, 0.4283], ["Si", 0.7574, 0.8226, 0.7579], ["Si", 0.5986, 0.1663, 0.5203], ["O", 0.6346, 0.9552, 0.3309], ["Si", 0.1938, 0.0209, 0.3243], ["Si", 0.7268, 0.5196, 0.741], ["Si", 0.1499, 0.2009, 0.2612], ["O", 0.3903, 0.3783, 0.7309], ["O", 0.1601, 0.9156, 0.712], ["O", 0.0247, 0.2003, 0.3966], ["O", 0.7872, 0.5027, 0.4502], ["O", 0.849, 0.1948, 0.302], ["N", 0.9689, 0.4056, 0.4347], ["Si", 0.2489, 0.158, 0.8215], ["Si", 0.8267, 0.5045, 0.8381], ["O", 0.3148, 0.2506, 0.5515], ["Si", 0.4996, 0.8082, 0.3478], ["Si", 0.9974, 0.5378, 0.7574], ["N", 0.5094, 0.0175, 0.4729], ["O", 0.0978, 0.7603, 0.8902], ["O", 0.8745, 0.0412, 0.632], ["N", 0.5357, 0.0719, 0.5703], ["O", 0.5424, 0.689, 0.3364], ["Si", 0.4921, 0.1833, 0.3604], ["Si", 0.3041, 0.3515, 0.5925], ["O", 0.3198, 0.5325, 0.8919], ["O", 0.3749, 0.7839, 0.3106], ["Si", 0.9779, 0.8841, 0.5553], ["O", 0.4936, 0.0048, 0.2285], ["O", 0.0701, 0.3466, 0.8612], ["O", 0.4169, 0.3779, 0.6353], ["Si", 0.6905, 0.0072, 0.8116], ["O", 0.8887, 0.1464, 0.4794], ["O", 0.37, 0.183, 0.32], ["Si", 0.3361, 0.6274, 0.6138], ["N", 0.3477, 0.5168, 0.57], ["O", 0.4122, 0.9779, 0.7346], ["O", 0.3286, 0.0085, 0.9095], ["O", 0.1701, 0.1909, 0.7765], ["Si", 0.7845, 0.882, 0.6558], ["Si", 0.7305, 0.7515, 0.5639], ["O", 0.3273, 0.9275, 0.6392], ["O", 0.6208, 0.4138, 0.6996], ["Si", 0.8909, 0.9159, 0.2924], ["Si", 0.999, 0.041, 0.3921], ["O", 0.5659, 0.3273, 0.3913], ["O", 0.2707, 0.4578, 0.7962], ["O", 0.568, 0.0465, 0.8129], ["O", 0.5481, 0.2833, 0.5077], ["Si", 0.3992, 0.2766, 0.5008], ["Si", 0.0448, 0.1067, 0.6293], ["N", 0.08, 0.0271, 0.2812], ["O", 0.5337, 0.47, 0.2964], ["O", 0.863, 0.7264, 0.5766], ["O", 0.0356, 0.229, 0.2348], ["O", 0.712, 0.6567, 0.75], ["O", 0.0783, 0.0073, 0.5928], ["O", 0.1495, 0.0083, 0.8484], ["O", 0.7743, 0.1653, 0.2078], ["O", 0.1408, 0.2673, 0.611], ["O", 0.8839, 0.9556, 0.3491], ["O", 0.1658, 0.5554, 0.6305], ["O", 0.7705, 0.1627, 0.3953], ["O", 0.9337, 0.9563, 0.4418], ["Si", 0.2072, 0.7355, 0.3128], ["Si", 0.3822, 0.3316, 0.2899], ["Si", 0.3589, 0.0102, 0.45], ["O", 0.9049, 0.838, 0.6685], ["O", 0.675, 0.8968, 0.4616], ["O", 0.2301, 0.8465, 0.4546], ["O", 0.712, 0.8757, 0.7074], ["Si", 0.398, 0.9193, 0.5865], ["Si", 0.9915, 0.5017, 0.3827], ["O", 0.0608, 0.8621, 0.5117], ["Si", 0.4545, 0.3308, 0.6866], ["Si", 0.238, 0.4061, 0.853], ["O", 0.1446, 0.6059, 0.7276], ["O", 0.1426, 0.0413, 0.3774], ["Si", 0.2136, 0.9117, 0.8683], ["Si", 0.4439, 0.573, 0.5159], ["O", 0.1451, 0.6867, 0.2574], ["Si", 0.3218, 0.9957, 0.6903], ["N", 0.8433, 0.9099, 0.535], ["O", 0.4276, 0.787, 0.5956], ["O", 0.882, 0.5481, 0.7232], ["O", 0.3185, 0.1306, 0.4673], ["O", 0.7839, 0.7419, 0.291], ["Si", 0.7202, 0.4699, 0.396], ["Si", 0.5133, 0.8592, 0.4609], ["Si", 0.7175, 0.1217, 0.3395], ["O", 0.7066, 0.447, 0.7958], ["O", 0.8419, 0.375, 0.861], ["O", 0.4293, 0.7017, 0.4895], ["O", 0.8258, 0.9773, 0.2528], ["Si", 0.2048, 0.5376, 0.6878], ["O", 0.0201, 0.6018, 0.5024], ["O", 0.4599, 0.8142, 0.4038], ["O", 0.6066, 0.1751, 0.3267], ["O", 0.8338, 0.1441, 0.8269], ["O", 0.3736, 0.6153, 0.6729], ["O", 0.6727, 0.7741, 0.6159], ["O", 0.7778, 0.3036, 0.5101], ["O", 0.3856, 0.1468, 0.8016], ["Si", 0.0256, 0.9377, 0.7088], ["O", 0.836, 0.4575, 0.3612], ["O", 0.8001, 0.5932, 0.8794], ["H", 0.104, 0.5892, 0.2488], ["H", 0.6711, 0.1091, 0.2123], ["H", 0.4316, 0.9624, 0.2007], ["H", 0.4638, 0.9293, 0.2521], ["H", 0.0754, 0.6915, 0.8638], ["H", 0.8839, 0.6664, 0.8953], ["H", 0.4209, 0.5844, 0.8899], ["H", 0.3823, 0.9701, 0.924]]}, "definitions": "The barrier for holes is the channel's valence edge less the insulator's, and that for electrons is the insulator's conduction edge less the channel's. By our own rule, the glass's valence edge passes over one filled level for every 20 anions, which in oxides usually puts it 0.2 to 0.7 eV under the highest, and with nitrogen can put it further. Its conduction edge passes over up to as many empty levels that are spread over fewer than ten atoms.", "run_times": ["r²SCAN and HSE06 on the channel in our DFT code, 2 runs (3 to 12 atoms): 22 to 28 s each on 16 vCPUs (AMD EPYC, Intel Xeon).", "melt, quench and vibrations of the glass with PET-MAD, 6 runs (119 atoms): 1,652 to 2,579 s each on 4 vCPUs (AMD EPYC).", "r²SCAN relaxation of the glass in our DFT code, 6 runs (119 atoms): 101 to 241 s each on 16 vCPUs (AMD EPYC, Intel Xeon).", "levels of the glass in our DFT code, once with HSE06 and twice with dielectric-dependent PBE0, 6 runs (119 atoms): 208 to 285 s each on 16 vCPUs (AMD EPYC).", "melt and quench of the film with PET-MAD, 16 runs (140 atoms): 854 to 2,602 s each on 4 vCPUs (AMD EPYC, Intel Xeon).", "relaxation of the sheet on the film with PET-MAD and D3, 16 runs (176 atoms): 297 to 1,273 s each on 4 vCPUs (AMD EPYC, Intel Xeon).", "r²SCAN+rVV10 relaxation of the stack in our DFT code, 16 runs (176 atoms): 55 to 198 s each on 16 vCPUs (AMD EPYC)."]}